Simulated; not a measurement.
{"formula": "Pd6Ag5Sb", "space_group": "Immm", "property": "Mössbauer parameters", "of": {"nucleus": "121Sb"}, "method": {"name": "r²SCAN", "program": "dft", "known_error": "In our tests its isomer shifts missed 16 measured ones by 0.5 mm/s on average, and its quadrupole couplings missed 83 measured ones of various elements, three of them Sb's, by 10% in the median."}, "notes": ["The parameters are for atoms at rest. Velocities are for the γ ray of 37.13 keV. The coupling is eQVzz, for the ground level's tabulated quadrupole moment Q of −543 mb (Stone, IAEA, INDC(NDS)-0833, 2021).", "The isomer shift is against InSb, from the density at the nucleus by a straight line that is fitted to the measured shifts of 16 sites. In our tests that line put InSb itself at +0.47 mm/s, and not at zero. How well it ranks similar crystals hasn't been tested.", "Spin–orbit coupling is left out, which can move the gradients at and beside Sb. In our tests it moved some heavy elements' by next to nothing, and Bi's in Bi₂Se₃ by over half."], "caution": "Some of these results are doubtful; see the notes after them.", "values": {"sites": {"Sb": {"isomer_shift_mm_per_s": 1.57, "quadrupole_coupling_mm_per_s": 2.81, "Vzz_1e21_V_per_m2": -6.42, "asymmetry": 0.6, "Vzz_axis": "along b"}}}, "structure": {"cell": {"a": 4.306, "b": 7.183, "c": 12.705}, "sites": [["Pd", "4g", 0, 0.2744, 0], ["Pd", "8l", 0, 0.2357, 0.3393], ["Ag", "2b", 0, 0.5, 0.5], ["Ag", "4i", 0, 0, 0.1594], ["Ag", "4j", 0.5, 0, 0.3142], ["Sb", "2c", 0.5, 0.5, 0]], "relaxed_in": "r²SCAN", "starting_structure": "a calculated one from the Alexandria database"}, "ground_state": {"method": "r²SCAN", "program": "dft", "energy_above_hull_meV_per_atom": 0, "magnetic_order": "none"}, "notes_on_the_results": {"notes": ["At Sb, a coarser mesh of k-points changes the quadrupole coupling by 0.27 mm/s.", "By Löwdin's projections, Sb's valence shell holds 1.55 s and 3.26 p electrons, of which the p orbital along the axis of Vzz holds 1.12 electrons, and the two across it 1.07 each on average. These counts move charge from anions to cations, so they compare only between sites with like neighbours, and to about 0.03 electron. In our tests an imbalance of under 0.2 electron followed the gradient poorly. In a few test crystals an s electron was worth about −19 mm/s of shift, and a p electron +1."]}, "run_times": {"this_property": ["r²SCAN single point with electric field gradients, 2 runs (12 atoms): 12 s (960 k-points) and 14 s (480 k-points) on 16 vCPUs (AMD EPYC).", "r²SCAN single point (12 atoms, 480 k-points): 15 s on 16 vCPUs (AMD EPYC).", "Together these used 11 vCPU-minutes."]}}